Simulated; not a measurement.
{"material": "amorphous SiO₂/largely crystalline HfO₂ with an oxide layer of 75% Sn and 25% Nb", "family": "dipole layers between amorphous silica and largely crystalline hafnia", "design": {"dopant": "Sn", "codopant": "Nb", "share": 25}, "added_cations_1e14_per_cm2": {"Nb": 1.81, "Sn": 5.44}, "method": "Learned potentials made this structure. NEP89 quenched the two films, and PET-MAD relaxed them, and then, with every mass set to 25 u, melted the middle of the stack at 5000 K, held it at 3200 K for 4.5 ps, cooled it to 1400 K in 9 ps and then to 100 K, and relaxed it. r²SCAN at 500 eV (PAW, Γ point, dipole correction) then relaxed it for up to 12 steps, towards 0.12 eV/Å. Atoms tagged 0 stayed where the potentials put them, and those tagged 2 moved as one body. The undoped stacks' and crystalline oxides' values were calculated beforehand in the DFT code, with the same PAW files. A threshold shift is the vacuum step of a blank, which is the same stack with a layer of HfO₂, less this stack's.", "check_against_measurements": "This method missed its check: for six elements, differences between mean shifts were 0.32 V off, where 0.25 was allowed and predicting no change gives 0.44. That supports a large change's direction, and not its size. The other quantities are unchecked. No measured shift was compared for Nb. No measured shift was compared for Sn.", "limits": "There is no silicon channel, gate metal or fixed charge, and the layer was put at the interface by hand. The potentials have no explicit long-range electrostatics. PET-MAD's energies favour large dipoles more than r²SCAN's do, so it probably exaggerates differences between layers. The slab's free faces can set its gap. The melt's height is fixed by an assumed volume for each oxide, which the added thickness mostly repeats.", "note": "This is one small glass. Its step scatters from glass to glass by 0.6 to 1.2 V, depending on the layer, so only the mean of many is a prediction. A state's shares are as the DFT code divides it among the atoms, and another division would give other shares.", "zero_of_the_shifts": "The blank only adds HfO₂ to HfO₂, which should shift nothing, yet its vacuum step lies 0.26 ± 0.05 V from that of the stack with no layer, for an unknown cause. So the zero of these shifts is unsure by about that much, and those from the blank were mostly more negative than the measured ones. This layer's mean shift is negative from the blank and positive from the stack with no layer, so the calculation doesn't show which way it moves a threshold.", "threshold_shift_of_all_cells_V": {"mean": -0.129, "standard_error": 0.076, "cells": 112, "mean_from_the_stack_with_no_layer": 0.129}, "r2SCAN": {"vacuum_step_hafnia_less_silica_eV": -1.087, "slab_gap_eV": 2.578, "highest_filled_state_shares": {"O": 0.95, "Si": 0.02, "Hf": 0.01, "Sn": 0.02, "Nb": 0.0}, "lowest_empty_state_shares": {"O": 0.61, "Si": 0.01, "Hf": 0.04, "Sn": 0.33, "Nb": 0.01}, "threshold_shift_V": -0.553, "largest_force_left_eV_per_angstrom": 0.083, "dopants": {"Nb": {"effective_coordination_number": 4.27, "oxygen_bond_angstrom": 1.891, "share_of_its_oxygens_on_Si": 0.38, "share_of_its_oxygens_on_Hf": 0.5}, "Sn": {"effective_coordination_number": 4.64, "oxygen_bond_angstrom": 1.997, "share_of_its_oxygens_on_Si": 0.1, "share_of_its_oxygens_on_Hf": 0.65}}, "Si_O_Si_bridges": 44, "oxygens_on_one_Si": 8, "O_O_bonds": 0}, "HSE06_on_that_structure": {"vacuum_step_hafnia_less_silica_eV": -1.163, "slab_gap_eV": 3.69}, "structure_from_the_learned_potentials": {"cell_angstrom": [10.5, 10.5, 29.0], "elements": "O O Si O Si O Si O O O O Si O Si O O Si O O O O O O Si O O O O Si O O O Si Si Si O O Si O O Si O Si O O Si Si O O Si O Si Si O Si Si O O O O O O O O O O O Si O O Si Si O O Hf Hf O O O Hf Hf O O O O Hf Hf O Hf O Hf Hf O O O O O O O Hf Hf O O O O O O O O O Hf Hf O O O Hf Hf O O Hf O Hf O O O O Hf O Hf Hf O Hf Hf O O O O O Hf O Hf O O O O Sn Sn O O O O O Sn Sn O O O O O O Sn O O O Nb O Nb Sn O", "tags": "0000110011101101010100000011000010000101101100111010111101000110010010101112212211121221222121112122111121111221121212222122211122211222121212211111111111111111111111111", "positions_angstrom": [[2.664, 7.051, 7.265], [5.564, 3.476, 7.737], [6.219, 0.589, 6.767], [2.446, 10.055, 8.677], [9.669, 9.576, 16.132], [7.332, 10.022, 10.076], [6.163, 3.412, 6.236], [1.375, 8.033, 5.233], [7.887, 6.709, 13.71], [6.665, 6.62, 9.727], [7.818, 9.151, 12.592], [8.824, 4.387, 7.054], [9.275, 8.667, 14.765], [5.529, 4.161, 11.302], [7.292, 1.156, 7.879], [0.805, 5.821, 10.812], [5.41, 6.345, 5.743], [4.061, 7.126, 9.609], [6.736, 7.254, 5.434], [0.787, 8.486, 10.11], [0.376, 8.959, 7.484], [8.032, 5.595, 7.734], [9.531, 3.603, 8.295], [0.558, 3.048, 8.317], [3.46, 4.846, 8.315], [6.916, 9.828, 6.032], [1.717, 8.537, 13.556], [8.389, 1.912, 10.165], [0.179, 8.973, 5.886], [4.008, 6.889, 5.049], [3.392, 2.081, 8.337], [5.607, 4.732, 5.419], [0.786, 4.192, 11.124], [7.649, 8.38, 6.224], [3.836, 6.4, 8.192], [9.908, 4.815, 5.914], [5.872, 1.86, 5.77], [8.734, 8.034, 13.352], [5.21, 6.528, 7.341], [9.881, 7.62, 12.252], [8.363, 3.046, 11.302], [7.77, 8.082, 7.835], [5.356, 6.977, 10.577], [9.221, 6.949, 9.744], [9.162, 8.438, 5.587], [3.307, 0.58, 7.714], [7.945, 6.804, 8.79], [0.445, 7.014, 16.389], [8.122, 3.972, 15.434], [0.934, 4.253, 5.808], [1.831, 3.68, 12.198], [4.21, 3.451, 8.601], [8.238, 0.605, 9.219], [5.114, 5.701, 11.549], [0.747, 9.596, 8.905], [6.696, 9.552, 11.497], [0.987, 2.714, 5.187], [4.666, 3.46, 10.15], [1.383, 4.032, 7.338], [1.86, 5.415, 5.175], [4.829, 0.07, 7.463], [1.101, 3.251, 9.801], [9.724, 3.844, 11.514], [2.594, 0.757, 6.26], [7.766, 3.491, 6.255], [2.866, 2.021, 17.513], [0.278, 0.039, 5.379], [2.464, 6.873, 5.645], [5.615, 8.364, 11.344], [0.528, 1.597, 7.568], [10.453, 7.216, 10.764], [1.073, 1.298, 6.038], [0.756, 9.85, 15.968], [10.181, 3.507, 20.381], [6.205, 3.559, 18.723], [2.442, 8.762, 23.531], [0.971, 8.765, 22.137], [5.231, 3.4, 16.717], [8.942, 8.773, 21.93], [2.444, 1.76, 23.53], [8.976, 9.08, 19.637], [2.455, 0.103, 19.831], [4.905, 10.234, 20.319], [1.296, 0.013, 23.951], [10.301, 2.237, 18.065], [2.443, 5.258, 23.528], [10.359, 3.511, 22.415], [5.234, 1.711, 18.736], [7.696, 5.264, 23.515], [3.741, 7.011, 23.9], [5.106, 7.012, 22.425], [9.064, 2.433, 16.369], [3.739, 0.011, 23.906], [4.715, 5.298, 18.254], [1.122, 5.37, 13.878], [10.107, 0.092, 20.281], [8.942, 1.762, 21.933], [7.769, 2.502, 17.886], [0.974, 5.261, 22.132], [5.103, 0.012, 22.427], [3.334, 5.294, 19.861], [2.216, 5.532, 18.135], [9.467, 8.953, 17.656], [2.147, 7.034, 20.136], [3.688, 8.766, 21.944], [4.826, 6.912, 20.288], [9.813, 7.113, 19.94], [2.308, 3.465, 19.585], [4.811, 3.66, 20.291], [6.218, 8.763, 22.131], [5.107, 3.511, 22.424], [1.332, 3.677, 17.628], [7.093, 8.457, 19.11], [6.22, 1.76, 22.138], [2.557, 4.399, 15.963], [10.361, 7.012, 22.413], [3.225, 8.768, 19.892], [8.993, 7.016, 23.883], [6.55, 0.01, 23.949], [7.695, 8.764, 23.516], [8.946, 5.264, 21.93], [8.995, 5.052, 19.828], [1.296, 3.512, 23.951], [8.991, 0.015, 23.893], [3.692, 1.759, 21.944], [10.266, 5.047, 18.259], [1.716, 3.431, 14.203], [6.13, 6.651, 16.525], [7.697, 1.761, 23.52], [10.358, 0.015, 22.418], [3.74, 3.508, 23.9], [5.983, 10.262, 18.704], [9.054, 1.901, 19.671], [6.22, 5.264, 22.13], [6.551, 3.516, 23.946], [1.298, 7.01, 23.946], [3.349, 7.198, 15.714], [8.99, 3.514, 23.886], [0.809, 6.934, 18.311], [3.692, 5.258, 21.944], [3.433, 1.794, 19.761], [0.974, 1.763, 22.135], [6.552, 7.014, 23.944], [7.768, 0.294, 19.398], [3.303, 10.39, 15.227], [7.104, 5.571, 15.078], [1.49, 6.994, 14.768], [5.247, 3.226, 12.615], [5.858, 0.292, 12.163], [4.979, 10.482, 16.914], [7.311, 5.443, 18.763], [7.67, 3.412, 20.154], [5.993, 6.916, 18.571], [3.472, 9.012, 16.646], [9.788, 10.473, 9.166], [2.116, 8.574, 18.06], [0.958, 1.552, 13.633], [3.471, 2.366, 14.696], [5.28, 5.155, 14.504], [8.873, 0.488, 15.971], [4.286, 5.333, 16.204], [6.049, 1.446, 14.982], [7.962, 2.28, 12.733], [7.131, 4.065, 11.019], [6.226, 1.779, 13.245], [0.391, 3.185, 15.801], [4.285, 1.791, 16.24], [1.574, 10.37, 14.251], [4.638, 8.484, 18.272]]}, "structure_after_r2SCAN": {"cell_angstrom": [10.5, 10.5, 29.0], "elements": "O O Si O Si O Si O O O O Si O Si O O Si O O O O O O Si O O O O Si O O O Si Si Si O O Si O O Si O Si O O Si Si O O Si O Si Si O Si Si O O O O O O O O O O O Si O O Si Si O O Hf Hf O O O Hf Hf O O O O Hf Hf O Hf O Hf Hf O O O O O O O Hf Hf O O O O O O O O O Hf Hf O O O Hf Hf O O Hf O Hf O O O O Hf O Hf Hf O Hf Hf O O O O O Hf O Hf O O O O Sn Sn O O O O O Sn Sn O O O O O O Sn O O O Nb O Nb Sn O", "tags": "0000110011101101010100000011000010000101101100111010111101000110010010101112212211121221222121112122111121111221121212222122211122211222121212211111111111111111111111111", "positions_angstrom": [[2.664, 7.051, 7.265], [5.564, 3.476, 7.737], [6.219, 0.589, 6.767], [2.446, 10.055, 8.677], [9.809, 9.622, 16.032], [7.332, 10.041, 10.053], [6.163, 3.412, 6.236], [1.375, 8.033, 5.233], [7.985, 6.741, 13.625], [6.67, 6.634, 9.715], [7.892, 9.164, 12.517], [8.824, 4.387, 7.054], [9.361, 8.726, 14.682], [5.576, 4.181, 11.269], [7.292, 1.156, 7.879], [0.84, 5.826, 10.725], [5.41, 6.345, 5.743], [4.066, 7.137, 9.604], [6.736, 7.254, 5.434], [0.821, 8.483, 10.076], [0.376, 8.959, 7.484], [8.032, 5.595, 7.734], [9.531, 3.603, 8.295], [0.558, 3.048, 8.317], [3.46, 4.846, 8.315], [6.916, 9.828, 6.032], [1.827, 8.634, 13.386], [8.437, 1.919, 10.148], [0.179, 8.973, 5.886], [4.008, 6.889, 5.049], [3.392, 2.081, 8.337], [5.607, 4.732, 5.419], [0.832, 4.212, 11.076], [7.649, 8.38, 6.224], [3.836, 6.4, 8.192], [9.908, 4.815, 5.914], [5.872, 1.86, 5.77], [8.82, 8.07, 13.287], [5.21, 6.528, 7.341], [9.981, 7.638, 12.217], [8.41, 3.066, 11.269], [7.77, 8.082, 7.835], [5.367, 7.0, 10.567], [9.228, 6.961, 9.738], [9.162, 8.438, 5.587], [3.307, 0.58, 7.714], [7.953, 6.807, 8.787], [0.571, 7.123, 16.207], [8.212, 4.036, 15.338], [0.934, 4.253, 5.808], [1.936, 3.741, 12.107], [4.21, 3.451, 8.601], [8.255, 0.612, 9.21], [5.145, 5.715, 11.528], [0.758, 9.604, 8.894], [6.723, 9.571, 11.482], [0.987, 2.714, 5.187], [4.696, 3.466, 10.138], [1.383, 4.032, 7.338], [1.86, 5.415, 5.175], [4.829, 0.07, 7.463], [1.119, 3.223, 9.788], [9.776, 3.862, 11.493], [2.594, 0.757, 6.26], [7.766, 3.491, 6.255], [2.941, 2.121, 17.385], [0.278, 0.039, 5.379], [2.464, 6.873, 5.645], [5.634, 8.385, 11.338], [0.528, 1.597, 7.568], [10.492, 7.219, 10.72], [1.073, 1.298, 6.038], [0.88, 9.938, 15.813], [10.263, 3.647, 20.222], [6.303, 3.669, 18.599], [2.514, 8.906, 23.375], [1.044, 8.909, 21.981], [5.309, 3.533, 16.602], [9.014, 8.917, 21.774], [2.516, 1.904, 23.374], [9.065, 9.195, 19.529], [2.558, 0.228, 19.674], [5.004, 10.351, 20.162], [1.368, 0.158, 23.795], [10.379, 2.377, 17.93], [2.515, 5.402, 23.372], [10.432, 3.656, 22.259], [5.318, 1.831, 18.599], [7.769, 5.408, 23.359], [3.813, 7.155, 23.745], [5.178, 7.157, 22.269], [9.154, 2.485, 16.252], [3.812, 0.156, 23.75], [4.792, 5.441, 18.114], [1.207, 5.435, 13.764], [10.197, 0.225, 20.127], [9.015, 1.907, 21.777], [7.838, 2.55, 17.756], [1.047, 5.405, 21.976], [5.176, 0.156, 22.272], [3.399, 5.434, 19.707], [2.292, 5.679, 17.972], [9.664, 8.982, 17.56], [2.229, 7.176, 19.979], [3.761, 8.91, 21.789], [4.911, 7.065, 20.133], [9.913, 7.232, 19.831], [2.394, 3.604, 19.424], [4.891, 3.796, 20.139], [6.29, 8.908, 21.976], [5.179, 3.656, 22.268], [1.403, 3.817, 17.491], [7.207, 8.572, 18.924], [6.292, 1.905, 21.982], [2.665, 4.477, 15.84], [10.434, 7.157, 22.258], [3.326, 8.894, 19.736], [9.065, 7.16, 23.727], [6.622, 0.155, 23.794], [7.767, 8.908, 23.36], [9.018, 5.409, 21.774], [9.09, 5.192, 19.68], [1.368, 3.657, 23.796], [9.064, 0.16, 23.737], [3.764, 1.904, 21.788], [10.343, 5.198, 18.094], [1.822, 3.498, 14.105], [6.247, 6.763, 16.395], [7.77, 1.906, 23.365], [10.43, 0.16, 22.262], [3.812, 3.652, 23.744], [6.087, 10.384, 18.562], [9.138, 2.018, 19.536], [6.292, 5.408, 21.974], [6.623, 3.66, 23.79], [1.371, 7.154, 23.79], [3.468, 7.3, 15.558], [9.063, 3.658, 23.73], [0.88, 7.086, 18.142], [3.764, 5.403, 21.788], [3.516, 1.927, 19.606], [1.046, 1.908, 21.98], [6.624, 7.159, 23.788], [7.854, 0.397, 19.308], [3.424, 10.457, 15.054], [7.2, 5.635, 14.999], [1.613, 7.086, 14.587], [5.313, 3.263, 12.59], [5.915, 0.308, 12.179], [5.038, 10.611, 16.793], [7.392, 5.561, 18.634], [7.76, 3.536, 20.009], [6.087, 7.035, 18.427], [3.58, 9.112, 16.488], [9.805, 10.474, 9.165], [2.234, 8.692, 17.896], [1.034, 1.632, 13.507], [3.591, 2.43, 14.558], [5.383, 5.248, 14.392], [8.982, 0.52, 15.919], [4.374, 5.445, 16.076], [6.197, 1.559, 14.985], [8.015, 2.314, 12.703], [7.176, 4.082, 10.963], [6.288, 1.822, 13.231], [0.477, 3.264, 15.673], [4.376, 1.914, 16.14], [1.686, 10.458, 14.096], [4.755, 8.603, 18.105]]}, "run_times": ["melt and quench of 2 cells with the learned potential PET-MAD, 64 runs (169 atoms): 3,264 to 5,570 s each on 4 vCPUs (AMD EPYC, Intel Xeon).", "r²SCAN relaxation, 126 runs (169 atoms): 157 to 1,310 s each on 16 vCPUs (AMD EPYC, Intel Xeon).", "HSE06 single point, 3 runs (169 atoms): 434 to 859 s each on 16 vCPUs (AMD EPYC, Intel Xeon)."]}